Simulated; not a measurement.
{"film": "Cu", "face": "Cu(111)", "precursor": "Cu(hfac)2", "co_reactants": ["CH3CH2OH"], "abbreviations": {"Hhfac": "hexafluoroacetylacetone (enol), C5H2O2F6", "hfac": "hexafluoroacetylacetonate, C5HO2F6"}, "about": "A calculated cycle of thermal atomic layer deposition (ALD), in growth on one face of the film itself, so it says nothing of nucleation on another material. Its values are calculated, and use a measurement only where they say so. The precursor and the process may never have been tried, and volatility wasn't calculated. * marks an adsorbed species, (g) a gas and (s) a solid. Formulas show which atoms are joined, and no multiple bonds.", "caveat": "In rev-vdW-DF2's tests of this slab with Cl, CO and an adatom, a finer k-mesh than the energies' moved an energy of adsorption by up to 0.02 eV (1.4%), a wider cell (where the site was the same) by 0.03 eV (2.2%), and more held layers by 0.04 eV (3.0%), where the percentages are of those energies' mean size.", "series": ["Thermal ALD on Cu(111) with CH3CH2OH, in which the metal's precursor changes", "Thermal ALD on Cu(111) from Cu(hfac)2, in which the co-reactant changes", "Thermal ALD from Cu(hfac)2 and CH3CH2OH, in which the film or its face changes"], "conditions": "Cu(hfac)2 at 10 Pa for 2 s, then CH3CH2OH at 100 Pa for 10 s, each followed by 5 s in vacuum.", "method": {"slab": "The slab was cut from the crystal at rev-vdW-DF2's lattice (a = 3.608 Å), and is 6.2 Å thick, with its lowest 50% of atoms held.", "dft": "Plane-wave PAW DFT in our DFT code. Each adsorbed fragment and each step was calculated alone on a slab about 11 to 14 Å wide. Learned potentials proposed poses and paths, and rev-vdW-DF2 gave the structures and the adsorbates' harmonic vibrations. r²SCAN+rVV10, optB88-vdW and RPBE are single points on those. optB88-vdW is close kin to rev-vdW-DF2, so their agreement shows little. RPBE has no dispersion, and can leave a molecule unbound on those structures, which acts as a false barrier to its landing, so its kinetics means little for bulky precursors.", "network": "The steps were listed by rule: the loss of each ligand, the scissions of small fragments, chosen transfers of H and of ligands, and the ways to volatile products. A step outside that list may be faster. A metal complex or silane that any of our cycles doses is taken only in the pose in which it lands, even where a step makes it on the face. Some have a form that is lower by 0.2 to about 2 eV, so such a step can be far too slow. A larger ligand breaks down only by the one or two routes that a rough search with the learned potential PET-MAD found easiest, and takes H in one order. That choice matters: for one Ru precursor, adding other cycles' carbon fragments cut the growth 7 to 600 times, and the precursor's own deposition thousands of times.", "rates": "Harmonic transition-state theory, on the adsorbates' own modes less a saddle's lowest, with those under 50 cm⁻¹ raised to that, and ideal gases with their full entropy. There's no tunnelling, and equivalent paths count once. Diffusion and a molecule's landing in its adsorbed state are assumed to have no barrier. An atom joins or leaves a solid, with no barrier, as a bare adatom. On a flat face a lone one usually lies well above the solid, so the last ligand may leave more easily at a real step or island. A metal atom can also do so with one of the face's O, as at a kink, and in a further run with one halogen. Either can give etching, which may or may not be real. Where DFT's layers of a compound film's own elements, or of Al or Zn, gather into islands, atoms also pass straight between those and the solids, which can speed etching as well as growth, though a step's values are a lone adatom's. Other atoms first have to leave theirs.", "simulation": "Our own mean-field rate equations, with 15 sites a nm² and nothing fitted to measurements, ran from the clean face for up to 100 cycles. Residues can go on building up for thousands, so even a growth that isn't marked as still changing may later fall, or stop. By-products never return, one with a metal, Si or B but no C or H leaves no faster than its vapour pressure in that functional allows (where it isn't also a reactant, and the calculated solids and 100 Pa of O2 can make it up; RPBE's is often many powers of ten above the others', and can give false etching), and the face keeps its structure. In a cycle, residues stay on top and block the face, and a solid that their chemical potentials favour is only noted. The precursor was also run by itself, on the steps that all its cycles on this face share, and once more with its metal's carbides, nitrides, oxides and phosphides free to grow and one atomic layer of the film within reach. Any carbon of its own can also become graphite, with no barrier, in a third such run, and in no other. In those three its own O, and its N except on a nitride, are crowded as its other fragments are. No other solid has a surface of its own, so the model can miss the growth of an oxide that ends a real window. The cycles ended sooner only where they repeated exactly, or were very slow to integrate. Any others are marked as still changing if their deposit varied by over 5% plus 0.005 atoms a nm² in the last 30, unless they swing. A swing's mean can depend on the time steps. Bare foreign adatoms that are under 1e-20 a site name no solid, unless the face also holds islands of them, or bare carbon chains.", "crowding": "A fragment's binding weakens as in DFT's layers of it, or of one with the same two or more atoms other than H, and steeply beyond the densest, which a small cell can make too sharp for a large ligand. Any other, and NH3, is raised by the layer's spreading pressure times its van der Waals footprint, and if it's volatile by at most its binding. Any attraction in DFT's layers is left out, unless single atoms gather into islands. A gas with a calculated vapour pressure counts as volatile above 1e-4 Pa, a sharp switch that can itself start or stop the growth. Only this cycle's own layers lend their curves, so another cycle on this face may crowd the same fragment differently. A molecule that may lie on top of the layer takes almost no room, so one that evaporates slowly can pile up past a layer. A metal complex's saddle is raised as its reactants are, and any other by the mean of its two sides. There are no hydrogen bonds between unlike species, so NH3 and H2O are hindered too much. In 5678 of our rev-vdW-DF2 calculations of a fragment or a saddle in a layer of another, made after this rule was chosen, the mean rise was 0.52 eV, and 0.80 eV by this rule, whose mean error was 0.50 eV (77% of the rises' mean size). 40% of those layers were of O, CO, Cl or F, and 75% on pure metals. A full layer can jam, since a step's products need their whole size in it, which can give a false lack of growth. Growth can be very sensitive to those sizes: making one residue 7% smaller cut one cycle's a hundredfold, and giving fragments that differ only in H their own sizes, in place of one, moved some onsets by over 200 K, in several functionals alike. The model also assumes that H crowds only H, that bare metal atoms crowd only each other, that a co-reactant's own O, N, halogen, Si, B, Al or Zn species crowd only each other (but for O beside a halide or oxide precursor), and that all the rest crowd each other. In DFT's layers those groups do crowd each other. The assumption stands in for a real layer's defects and for reactions on top of it, so the groups' amounts can add up to more than a real face holds. One further run has a single group. Where a layer was calculated in two cells, and its lone fragment binds more strongly in the wider one than in the narrower, that gain is left out, as is any smaller repulsion."}, "checks_against_measurements": ["This model missed our pass mark against published processes (70% of each outcome right, and temperatures within 50 K, better than guessing their median and 75% in order). So did an earlier version, whose cases guided its changes. It ran at its own doses, on flat faces, and is fitted to no case, but wasn't built blind to any. Growth counted, self-limited or not, at any temperature that the paper tried, unless one foreign solid stayed favoured. The figures are rev-vdW-DF2's. Its new cases are too few for a pass. Of 6 processes that grew the metal, it grew it in 3, but all of those are just old cases with one more dose. In 6 that grew an oxide or a nitride, it grew no metal, but nothing else either. For 7 precursors, its temperatures of decomposition were a mean 219 K from the published ones (42% of the absolute temperature; +162 K with its sign), or 120 K (23%; +40 K) if their carbon can become graphite, against 85 K for guessing their median. Many of the published ones are only upper bounds, and one is disputed. On the old cases, which are no test of the changes, it grew the metal in 19 of the 24 that did (RPBE in 4, and rev-vdW-DF2 in 2 if every adsorbate crowds every other), and wrongly in 3 of the 11 that didn't. It was off by 78 K (16%; +58 K) in 18 lowest reported temperatures of growth, against 47 K for guessing, and by 267 K (50%; +255 K) in 8 of decomposition, or 126 K (24%; +37 K) with graphite, against 86 K. Temperatures outside 50 to 650 °C count as those ends, and without graphite 9 of the 15 precursors didn't decompose below 650 °C. Most of the processes that grew the metal burn the ligands of Ru, Rh or Ir, and none confirms the model's growth from a chloride, or of a silicide or an aluminide.", "The model also missed our pass mark on published processes for Co, Cu, Ni, Pt, W and four nitrides, with no silicide or aluminide among them. They were listed beforehand, but the model was then changed after runs on closely related cycles, and a few weren't calculated. In rev-vdW-DF2 it grew the metal in 13 of 15 that did (7 if every adsorbate crowds every other, and 4 in RPBE), though two of those were only a Cu precursor's own decomposition. The count stayed at 13 until more of nitrogen's steps were added, which made it 14, but that came after these results had been seen, so the gain is no test. It grew the metal in just 2 of 12 more that had been set aside as poorer tests. It grew a conducting nitride in 2 of 10 that did, and only from 450 °C. Of 28 that gave an oxide, another nitride or nothing, it wrongly grew the conductor in 11 (4 with that crowding), and nothing in 14. With O₂ or O₃ as the only co-reactant, all 12 processes of Co, Cu, Ni and W really gave oxides, but it gave the metal in 7. It was off by a mean 122 K (23% of the absolute temperature; +89 K with its sign) in 11 lowest reported temperatures of growth, most of all on the nitrides, against 79 K for guessing their median. In 11 temperatures of decomposition, many only bounds and none on Cu or Ni, it was off by 264 K (51%; +264 K), or 135 K (26%; +84 K) with graphite, against 66 K. Those figures count as 650 °C the 2 that didn't grow below that, and the 7 that didn't decompose (1 with graphite).", "Against the tabulated enthalpies of 26 whole reactions of 12 precursors (halides, carbonyls and RuO₄), for each molecule of precursor, the mean absolute error was 1.57 eV (47% of the mean size) in rev-vdW-DF2, 1.59 (47%) in r²SCAN+rVV10, 1.94 (57%) in optB88-vdW and 1.76 (52%) in RPBE. Every one was too far uphill in every method, so the methods' spread doesn't show this error. VASP repeated three of them in all but RPBE, and was a further 0.05 to 0.36 eV uphill (2% to 13% of the error). In rev-vdW-DF2, 93 differences between them of over 0.3 eV (5.1 on average) were 15% off, and 95% had the right sign. So rev-vdW-DF2 missed our pass mark (0.5 eV and 15%). For 3 that burn two precursors' ligands, the mean absolute error was 5.53 eV (8.9% of the mean size) in rev-vdW-DF2, 4.46 (7.1%) in r²SCAN+rVV10, 5.67 (9.1%) in optB88-vdW and 4.88 (7.8%) in RPBE. So rev-vdW-DF2 missed our pass mark (the same).", "Against 15 barriers of small molecules on Ru, Rh, Ir and NiAl, derived from measurements (three are those of functionals that match molecular beams, one of them RPBE), the mean absolute error was 0.41 eV (46% of the mean size) in rev-vdW-DF2, 0.50 (55%) in r²SCAN+rVV10, 0.35 (39%) in optB88-vdW and 0.16 (18%) in RPBE. On average rev-vdW-DF2 put the 7 from the gas 0.56 eV (77%) too low, the 5 splittings on the surface 0.29 eV (31%) too low and the 3 recombinations 0.28 eV (22%) too high. In rev-vdW-DF2, 29 differences between them of over 0.2 eV (0.87 on average) were 58% off, and 86% had the right sign. So rev-vdW-DF2 missed our pass mark (0.2 eV and 25%, with differences under 50% off and 85% right in sign). RPBE met it. Trends between faces are barely tested. No measured case had a halogen, a precursor or a large ligand, or was on Mo or a silicide.", "Against 9 binding energies of H, O and small molecules on Ru, Rh and Ir, derived from measurements, the mean absolute error was 0.33 eV (29% of the mean size) in rev-vdW-DF2, 0.49 (43%) in r²SCAN+rVV10, 0.33 (29%) in optB88-vdW and 0.29 (25%) in RPBE. In rev-vdW-DF2, all of them were too strong. RPBE's error is mostly that of NH₃ and two alkanes, which it binds too weakly or not at all. In rev-vdW-DF2, 7 differences between them of over 0.2 eV (0.61 on average) were 25% off, and 100% had the right sign. So rev-vdW-DF2 missed our pass mark (0.2 eV and 25%, with differences under 50% off and 85% right in sign). Trends between faces are barely tested. No measured case had a halogen, a precursor or a large ligand, or was on Mo or a compound."], "this_network": {"fragments": 77, "steps": {"with a saddle": 110, "with an estimated top": 1, "dropped, since a fragment of theirs falls apart by itself": 1}, "layers": 12}, "how_steps_are_given": "Each functional's list is the reaction energy and the barrier (electronic, in eV), and log10 of the rate constant per second at 200, 300 and 400 °C. All are for the bare face, and count from reactants that lie apart, so crowding changes them. A rate is the constant times each reactant's coverage, and a landing's is for one site at its dose's pressure. The bonds and the prefactor are rev-vdW-DF2's, and the prefactor goes with the electronic barrier at 300 °C. The lists of fastest steps rank only scissions, chosen transfers and desorption, and not additions or most other reverse steps, which may be faster.", "cycle": {"simulation": "rev-vdW-DF2's at 75 °C", "outcome": "self-limited growth", "its last cycle's balance for each Cu atom, to two figures, without traces but with side reactions, which an endless supply of gas can make huge": "Cu(hfac)2(g) + 1.6 CH3CH2OH(g) → Cu(s) + 2 Hhfac(g) + 1.6 CH3CHO(g) + 0.6 H2(g)", "route": "One closed route along that cycle's net flows, for one unit of Cu. Others run beside it, so its net reaction needn't be the balance.", "net": {"reaction": "Cu(hfac)2(g) + CH3CH2OH(g) → Cu(s) + 2 Hhfac(g) + CH3CHO(g)", "electronic energy, and free energy at 200, 300 and 400 °C with each gas at 1 bar, in eV": {"rev-vdW-DF2": [-0.17, -1.21, -1.4, -1.59], "r²SCAN+rVV10": [0.24, -0.8, -0.99, -1.18], "optB88-vdW": [-0.02, -1.06, -1.25, -1.43], "RPBE": [-0.21, -1.26, -1.44, -1.63]}, "agreement": "The functionals agree on the sign at 300 °C, where they differ by up to 0.45 eV, or 35% of its mean size.", "by_other_methods": {"about": "Enthalpy at 298 K, partly from measurement. The gases and the solid's free atoms are in each method, in Gaussians, with rev-vdW-DF2's vibrations. The atoms condense by their elements' measured enthalpies of sublimation (CRC Handbook, 2000), and a compound forms from its elements in rev-vdW-DF2. It has no spin–orbit coupling, whose lowering of a heavy atom would put deposition further downhill. No rate or simulation uses it. Against the tabulated enthalpies of 12 reductions of gaseous halides and oxides by H₂, the mean absolute error was 0.46 eV (20% of the mean size) in ωB97M-V, 0.55 (23%) in ωB97M(2) and 0.35 (15%) in CCSD(T). So ωB97M-V missed our pass mark (0.5 eV and 15%). On the 26 reactions by which the slabs' methods were checked, the mean absolute error was 0.72 eV (21% of the mean size) in ωB97M-V, 0.85 (25%) in ωB97M(2) and 0.32 (9.4%) in CCSD(T). On the 3 that burn ligands, the mean absolute error was 1.68 eV (2.7% of the mean size) in ωB97M-V, 1.68 (2.7%) in ωB97M(2) and 0.32 (2.1%) in CCSD(T) (on the 1 that gave a value). No scored case had Rh or Ir.", "enthalpy_at_25_°C_eV": {"ωB97M-V": 0.08, "ωB97M(2)": -0.01}}}, "doses": [{"dose": "Cu(hfac)2", "sum": "Cu(hfac)2(g) + H* → Cu(s) + Hhfac(g) + hfac*", "steps": [{"step": "Cu(hfac)2(g) → Cu(hfac)2*", "rev-vdW-DF2": [-1.65, 0.0, 3.6, 3.5, 3.5], "r²SCAN+rVV10": [-2.08, 0.0, 3.6, 3.5, 3.5], "optB88-vdW": [-2.04, 0.0, 3.6, 3.5, 3.5], "RPBE": [0.42, 0.42, -5.9, -4.9, -4.2]}, {"step": "Cu(hfac)2* → Cu(hfac)* + hfac*", "rev-vdW-DF2": [0.04, 0.1, 11.5, 11.7, 11.9], "r²SCAN+rVV10": [-0.01, 0.11, 11.4, 11.6, 11.8], "optB88-vdW": [0.16, 0.16, 11.6, 11.8, 11.9], "RPBE": [-0.17, 0.04, 12.1, 12.2, 12.3], "bonds_at_the_saddle": "Cu–O 2.46 Å", "log10_prefactor": 12.6}, {"step": "Cu(hfac)* → Cu* + hfac*", "rev-vdW-DF2": [0.62, 0.69, 5.7, 7.0, 7.9], "r²SCAN+rVV10": [0.56, 0.67, 5.9, 7.1, 8.0], "optB88-vdW": [0.59, 0.63, 6.4, 7.5, 8.3], "RPBE": [1.07, 1.07, 1.6, 3.6, 5.0], "bonds_at_the_saddle": "Cu–O 3.89 Å", "log10_prefactor": 13.0}, {"step": "hfac* + H* → Hhfac*", "rev-vdW-DF2": [0.1, 0.88, 4.4, 6.0, 7.1], "r²SCAN+rVV10": [0.54, 1.17, 1.4, 3.5, 5.0], "optB88-vdW": [0.1, 0.91, 4.1, 5.8, 6.9], "RPBE": [-0.38, 0.68, 6.5, 7.8, 8.6], "bonds_at_the_saddle": "O–H 1.37 Å", "log10_prefactor": 13.7}, {"step": "Hhfac* → Hhfac(g)", "rev-vdW-DF2": [0.47, 0.47, 12.9, 13.1, 13.1], "r²SCAN+rVV10": [0.67, 0.67, 10.7, 11.8, 12.5], "optB88-vdW": [0.66, 0.66, 10.8, 11.9, 12.6], "RPBE": [-0.35, 0.0, 13.0, 13.1, 13.1], "log10_prefactor": 17.2}, {"step": "Cu* → Cu(s)", "reaction_energy_eV": {"rev-vdW-DF2": -0.81, "r²SCAN+rVV10": -0.97, "optB88-vdW": -0.76, "RPBE": -0.7}}]}, {"dose": "CH3CH2OH", "sum": "hfac* + CH3CH2OH(g) → Hhfac(g) + CH3CHO(g) + H*", "steps": [{"step": "CH3CH2OH(g) → CH3CH2OH*", "rev-vdW-DF2": [-0.48, 0.0, 5.1, 5.0, 5.0], "r²SCAN+rVV10": [-0.66, 0.0, 5.1, 5.0, 5.0], "optB88-vdW": [-0.55, 0.0, 5.1, 5.0, 5.0], "RPBE": [0.17, 0.17, -0.2, 0.3, 0.7]}, {"step": "hfac* + CH3CH2OH* → Hhfac* + CH3CH2O*", "rev-vdW-DF2": [0.01, 0.33, 9.0, 9.3, 9.6], "r²SCAN+rVV10": [0.19, 0.26, 9.8, 10.0, 10.1], "optB88-vdW": [0.02, 0.37, 8.6, 9.0, 9.3], "RPBE": [-0.18, 1.06, 1.2, 2.9, 4.1], "bonds_at_the_saddle": "O–H 1.36 Å, O–H 1.12 Å", "log10_prefactor": 12.3}, {"step": "Hhfac* → Hhfac(g)", "values": "as above"}, {"step": "CH3CH2O* → CH3CHO* + H*", "rev-vdW-DF2": [0.69, 1.17, 2.8, 4.7, 6.1], "r²SCAN+rVV10": [0.79, 1.22, 2.3, 4.3, 5.7], "optB88-vdW": [0.74, 1.22, 2.3, 4.3, 5.7], "RPBE": [0.38, 1.18, 2.8, 4.7, 6.1], "bonds_at_the_saddle": "C–H 1.73 Å", "log10_prefactor": 15.1}, {"step": "CH3CHO* → CH3CHO(g)", "rev-vdW-DF2": [0.36, 0.36, 12.5, 13.0, 13.1], "r²SCAN+rVV10": [0.53, 0.53, 10.7, 11.5, 12.0], "optB88-vdW": [0.41, 0.41, 12.0, 12.5, 12.9], "RPBE": [-0.14, 0.0, 13.0, 13.1, 13.1], "log10_prefactor": 16.1}]}]}, "competing_reactions": {"fastest_steps_of_each_reactant_and_ligand": {"Cu(hfac)2*": [{"step": "Cu(hfac)2* → Cu(hfac)* + hfac*", "values": "as above"}, {"step": "Cu(hfac)2* + H* → Cu(hfac)* + Hhfac*", "rev-vdW-DF2": [0.15, 5.1, 6.6, 7.7], "r²SCAN+rVV10": [0.53, 1.07, 2.7, 4.6, 6.0], "optB88-vdW": [0.25, 0.87, 4.8, 6.3, 7.4], "RPBE": [-0.54, 0.67, 6.9, 8.1, 8.9], "bonds_at_the_saddle": "Cu–O 2.40 Å, O–H 1.35 Å", "log10_prefactor": 14.0}, {"step": "Cu(hfac)2* → Cu(CF3C(O)CC(CF3)O)(hfac)* + H*", "rev-vdW-DF2": [0.36, 1.22, 1.7, 3.6, 5.0], "r²SCAN+rVV10": [0.08, 1.09, 3.0, 4.7, 5.9], "optB88-vdW": [0.46, 1.32, 0.6, 2.7, 4.2], "RPBE": [0.94, 1.64, -2.8, -0.1, 1.8], "bonds_at_the_saddle": "C–H 1.66 Å", "log10_prefactor": 14.3}, {"step": "Cu(hfac)2* → Cu(hfac)2(g)", "rev-vdW-DF2": [1.65, 1.65, 0.3, 3.3, 5.3], "r²SCAN+rVV10": [2.08, 2.08, -4.2, -0.5, 2.1], "optB88-vdW": [2.04, 2.04, -3.8, -0.1, 2.4], "RPBE": [-0.42, 0.0, 13.0, 13.1, 13.1], "log10_prefactor": 17.8}], "CH3CH2OH*": [{"step": "CH3CH2OH* → CH3CH2OH(g)", "rev-vdW-DF2": [0.48, 0.48, 11.3, 12.0, 12.5], "r²SCAN+rVV10": [0.66, 0.66, 9.4, 10.5, 11.2], "optB88-vdW": [0.55, 0.55, 10.6, 11.4, 12.0], "RPBE": [-0.17, 0.0, 13.0, 13.1, 13.1], "log10_prefactor": 16.3}, {"step": "hfac* + CH3CH2OH* → Hhfac* + CH3CH2O*", "values": "as above"}, {"step": "CH3CH2OH* → CH3CH2O* + H*", "rev-vdW-DF2": [-0.09, 1.12, 2.8, 4.6, 5.8], "r²SCAN+rVV10": [-0.35, 1.07, 3.4, 5.0, 6.2], "optB88-vdW": [-0.07, 1.16, 2.3, 4.2, 5.5], "RPBE": [0.19, 1.31, 0.8, 2.9, 4.4], "bonds_at_the_saddle": "O–H 1.41 Å", "log10_prefactor": 14.4}], "hfac*": [{"step": "hfac* + CH3CH2OH* → Hhfac* + CH3CH2O*", "values": "as above"}, {"step": "hfac* → CF2C(O)CHC(CF3)O* + F*", "rev-vdW-DF2": [0.14, 0.92, 3.3, 4.9, 6.0], "r²SCAN+rVV10": [-0.16, 0.85, 4.0, 5.5, 6.5], "optB88-vdW": [0.12, 0.87, 3.8, 5.3, 6.4], "RPBE": [0.69, 1.33, -1.2, 1.2, 2.9], "bonds_at_the_saddle": "C–F 1.93 Å", "log10_prefactor": 13.0}, {"step": "hfac* → CF3C(O)CC(CF3)O* + H*", "rev-vdW-DF2": [0.37, 1.15, 1.7, 3.6, 4.9], "r²SCAN+rVV10": [0.22, 1.15, 1.8, 3.6, 4.9], "optB88-vdW": [0.46, 1.26, 0.6, 2.6, 4.1], "RPBE": [0.62, 1.3, 0.2, 2.3, 3.8], "bonds_at_the_saddle": "C–H 1.70 Å", "log10_prefactor": 13.7}]}, "the_precursor_alone": {"about": "One dose and purge of the precursor on the clean face at 400 °C, in rev-vdW-DF2's simulation.", "gases_given_off_less_taken_up_per_nm2": {"Cu(hfac)2(g)": -2.0, "HF(g)": 1.2, "Hhfac(g)": 1.1, "C2H2(g)": 0.13, "H2(g)": 0.056, "C2H4(g)": 0.018}, "left_on_each_nm2": {"CF3C(O)CC(CF3)O*": 2.5, "F*": 0.67, "CCO*": 0.62}, "one_of_its_routes": "Cu(hfac)2(g) → Cu(s) + Hhfac(g) + CF3C(O)CC(CF3)O*", "steps": [{"step": "Cu(hfac)2(g) → Cu(hfac)2*", "values": "as above"}, {"step": "Cu(hfac)2* → Cu(hfac)* + hfac*", "values": "as above"}, {"step": "Cu(hfac)* → Cu* + hfac*", "values": "as above"}, {"step": "hfac* → CF3C(O)CC(CF3)O* + H*", "values": "as above"}, {"step": "hfac* + H* → Hhfac*", "values": "as above"}, {"step": "Hhfac* → Hhfac(g)", "values": "as above"}, {"step": "Cu* → Cu(s)", "values": "as above"}]}, "by_thermodynamics": {"about": "Each reactant's most favourable overall reaction by itself or with the film, whatever its rate, among the calculated solids and this network's gases, by rev-vdW-DF2's free energy at 300 °C.", "Cu(hfac)2": {"reaction": "4 Cu(s) + Cu(hfac)2(g) → 5 CuF2(s) + 8 C(s) + 2 CO2(g) + 2 HF(g)", "electronic energy, and free energy at 200, 300 and 400 °C with each gas at 1 bar, in eV": {"rev-vdW-DF2": [-5.39, -7.35, -7.71, -8.06], "r²SCAN+rVV10": [-7.94, -9.89, -10.25, -10.61], "optB88-vdW": [-6.79, -8.75, -9.11, -9.46], "RPBE": [-3.96, -5.91, -6.27, -6.63]}, "agreement": "The functionals agree on the sign at 300 °C, where they differ by up to 3.98 eV, or 48% of its mean size."}, "CH3CH2OH": {"reaction": "CH3CH2OH(g) → 1/2 CO2(g) + 3/2 CH4(g)", "electronic energy, and free energy at 200, 300 and 400 °C with each gas at 1 bar, in eV": {"rev-vdW-DF2": [-0.68, -1.36, -1.48, -1.6], "r²SCAN+rVV10": [-0.68, -1.36, -1.48, -1.6], "optB88-vdW": [-0.71, -1.4, -1.52, -1.63], "RPBE": [-0.92, -1.61, -1.72, -1.84]}, "agreement": "The functionals agree on the sign at 300 °C, where they differ by up to 0.24 eV, or 15% of its mean size."}}, "decomposition_in_the_gas": {"method": "Single points in Gaussian bases in our DFT code, on PBE0-D3(BJ) structures, for the single steps that a search with the learned potential OrbMol-v2 found likeliest. Saddles have transition-state theory's rates, and bonds that break without one a ceiling, from rejoining at every collision. The rates are for 10 Pa of the vapour in 100 Pa of N2, and are forward ones alone, so less is lost where the products rejoin. Surfaces, chains and routes of several steps aren't counted, and can be far faster. Against 5 measured rates of silanes' and aluminium alkyls' eliminations at high pressure, the rates were off by a mean factor of 18.1 in ωB97M-V, 19.8 in PBE0-D3(BJ) and 86.0 in r²SCAN-D4. As free-energy barriers, in ωB97M-V, 8 differences between them of over 0.2 eV (0.68 on average) were 29% off, and 100% had the right sign. So ωB97M-V missed our pass mark (tenfold, with differences under 50% off and 85% right in sign). No transition metal's rate was checked, nor the slowing at low pressure. These rates aren't in the simulation.", "Cu(hfac)2": {"fastest_at_400_°C": "Cu(hfac)2 → Cu(hfac) + hfac", "log10 of a ceiling on the calculated channels' forward rate per second at 200, 300 and 400 °C": {"ωB97M-V": [-12.0, -6.1, -2.0], "PBE0-D3(BJ)": [-12.3, -6.5, -2.4], "r²SCAN-D4": [-9.9, -5.6, -2.3], "ωB97M(2)": [-8.6, -3.4, 0.3]}}, "CH3CH2OH": {"fastest_at_400_°C": "CH3CH2OH → C2H4 + H2O", "log10 of the calculated channels' forward rate per second at 200, 300 and 400 °C": {"ωB97M-V": [-16.4, -11.2, -7.5], "PBE0-D3(BJ)": [-16.1, -10.9, -7.2], "r²SCAN-D4": [-14.7, -9.7, -6.2], "ωB97M(2)": [-16.9, -11.6, -7.8], "CCSD(T)": [-17.1, -11.8, -7.9]}}}}, "simulated_growth": {"about": "Simulated every 25 °C. Growth is the metal's atoms a nm² in the last cycle, and counts from 0.15. It's unlimited, as in chemical vapour deposition, if it's over 30 or if a dose of the precursor by itself still deposits over a quarter as much after 200 to 1,900 s of it, on the shared steps, which lack any traps or routes that this cycle's add. That deposit may then still be changing, by tenfold or more. What one reactant deposits otherwise is named at about that share, and etching is a net loss of the metal. Such rates assume an endless supply of gas. Self-limited growth needn't be saturated, since the cycle may clear the residues that stop a reactant by itself. A window is where growth is self-limited, the metal's share of the deposit is within 9 at.% of the film's, the precursor doesn't go on depositing with its residues, and no foreign solid is named. One is named only if it's favoured at the end of every dose (in unlimited growth, of the precursor's), among the elements and the incomplete set of compounds, nearly all binary, that were calculated. The face also has to hold over one atom a nm² of each of its foreign elements, even if only in whole ligands, so a solid may be favoured within a window too. Of several, the one that gains most for each of its atoms is named, though another may be more stable. Where the cycles swing, and no solid passes that test in all of them, one that passes it in over half of them is named. Wherever growth passed those tests as self-limited, up to five cycles were also run with the precursor's dose 100 times as long, and likewise with that of any co-reactant with Al or Zn. The precursor's part of a deposit is its metal, and that co-reactant's is all the rest. Unless that part was then under 4.5 atoms a nm², or under 7.5 times the usual growth, whole runs followed with the dose 10 and 100 times as long, and one that swings gives its mean. A rise from one length to the next is steep if each usual dose's length adds over 0.15 atoms a nm², and over a quarter of the usual growth. Growth doesn't count as self-limited where that part passes 45 atoms a nm² (80 for the precursor on a metal, with a co-reactant of Si or B, or with one of Al or Zn where the precursor alone deposits under 0.15) with or after a steep rise, even if it then levels off. Where the hundredfold dose gave under 45, but over 13.5 and over 22.5 times the usual growth, a dose 1,000 times as long was run too, which counts only if its own rise is steep. All those runs start from the clean face, which a longer dose can poison sooner, so a rise can be missed. The amounts are given up to 400 °C, and not for the further runs. All four functionals put every checked deposition from a halide, a carbonyl or RuO4 too far uphill, by about half of its enthalpy's mean size, so a lack of growth, or etching, may be false even where they agree.", "doubt": "As the precursor lands, a ligand already lets go of much of its hold on the metal, so its binding includes that, and its first barriers aren't those of the whole molecule. Whether a search finds such a form is partly chance, and can make similar precursors' binding differ by over 2 eV. The precursor's carbon has no sink in the model's main runs, so any that stays shuts the face, and limits the growth by assumption. A lack of deposition by the precursor alone, or a window's upper end, is therefore no sign that it's stable. In the other limit, if its carbon can also become graphite with no barrier, which may be too easy, the precursor alone still stops up to 650 °C in rev-vdW-DF2. Other residues, or fragments that don't reach bare C, can still shut the face, so that is no sign of stability either. At 200 °C in r²SCAN+rVV10 the cycles don't settle, but swing, and their mean is given. Such swings need the model's uniform layer, and may not be real.", "rev-vdW-DF2": {"outcomes": {"50 to 100 °C": "self-limited growth", "125 to 175 °C": "self-limited growth, with solid C favoured", "200 to 650 °C": "no growth of Cu, with solid C favoured"}, "°C": [100, 150, 200, 250, 300, 350, 400], "Cu in a cycle": [1.5, 1.8, 0.12, 0, 0, 0, 0], "Cu from the precursor alone, with no sink for its carbon": [0, 0, 0, 0, 0, 0, 0], "Cu from the precursor alone, if its residues can form solids, and its carbon graphite, with no barrier": [0, 0, 0, 0, 0, 0, 0], "still_changing_in_the_last_cycle": "175 and 650 °C", "C left in broken ligands by its first dose": [3.1, 10, 14, 14, 14, 14, 14]}, "r²SCAN+rVV10": {"outcomes": {"50 °C": "no growth of Cu", "75 to 175 °C": "self-limited growth, with solid C favoured", "200 to 650 °C": "no growth of Cu, with solid C favoured"}, "°C": [100, 150, 200, 250, 300, 350, 400], "Cu in a cycle": [0.4, 0.75, 0.14, 0, 0, 0, 0], "Cu from the precursor alone, with no sink for its carbon": [0, 0, 0, 0, 0, 0, 0], "Cu from the precursor alone, if its residues can form solids, and its carbon graphite, with no barrier": [0, 0, 0, 0, 0, 0, 0], "still_changing_in_the_last_cycle": "125 and 175 °C", "where_the_layer_swings_from_cycle_to_cycle_so_that_the_last_ones'_mean_is_given": "200 °C", "C left in broken ligands by its first dose": [3.9, 11, 14, 14, 12, 11, 10], "at_50_°C_where_the_cycles_give_no_growth": {"left_on_each_nm2": {"CH3CH2O*": 4.6, "H*": 1.3, "F*": 0.53, "CCO*": 0.17}, "most_limiting_step": "CH3CH2O* → CH3CHO* + H*, in the dose and purge of Cu(hfac)2. Its barrier on the bare face is 1.22 eV. Made ten times faster both ways, it raises the growth a few cycles later from 0.15 to 0.66, the most of 8 tried that pile up no residue. Over the last 20 of 200 more cycles the mean growth is 0.58 with that haste, and 0.16 without."}}, "optB88-vdW": {"outcomes": {"50 to 100 °C": "self-limited growth", "125 to 225 °C": "self-limited growth, with solid C favoured", "250 to 650 °C": "no growth of Cu, with solid C favoured"}, "°C": [100, 150, 200, 250, 300, 350, 400], "Cu in a cycle": [1.4, 0.9, 0.46, 0, 0, 0, 0], "Cu from the precursor alone, with no sink for its carbon": [0, 0, 0, 0, 0, 0, 0], "Cu from the precursor alone, if its residues can form solids, and its carbon graphite, with no barrier": [0, 0, 0, 0, 0, 0, 0], "still_changing_in_the_last_cycle": "150 to 225 °C", "C left in broken ligands by its first dose": [0.4, 4.8, 12, 14, 14, 14, 13]}, "RPBE": {"outcomes": {"50 to 625 °C": "no growth of Cu", "650 °C": "no growth of Cu, with solid C favoured"}, "°C": [100, 150, 200, 250, 300, 350, 400], "Cu in a cycle": [0, 0, 0, 0, 0, 0, 0], "Cu from the precursor alone, with no sink for its carbon": [0, 0, 0, 0, 0, 0, 0], "Cu from the precursor alone, if its residues can form solids, and its carbon graphite, with no barrier": [0, 0, 0, 0, 0, 0, 0], "C left in broken ligands by its first dose": [0, 0, 0, 0, 0, 0, 0], "at_400_°C_where_the_cycles_give_no_growth": {"left_on_each_nm2": {}, "most_limiting_step": "hfac* → CF3C(O)CC(CF3)O* + H*, in the dose and purge of Cu(hfac)2. Its barrier on the bare face is 1.30 eV. Made ten times faster both ways, it raises the growth a few cycles later from 4.6e-05 to 0.00018, the most of 10 tried that pile up no residue. Over the last 20 of 200 more cycles the mean growth is 0.00013 with that haste, and 4.4e-05 without."}}, "rev-vdW-DF2, if every adsorbate crowds every other": {"50 to 100 °C": "self-limited growth", "125 to 200 °C": "self-limited growth, with solid C favoured", "225 to 650 °C": "no growth of Cu, with solid C favoured"}}, "one_simulated_cycle": {"about": "Cycle 100 of rev-vdW-DF2's simulation at 75 °C, on each nm². Only the largest amounts are given.", "doses": [{"dose": "Cu(hfac)2", "gases_given_off_less_taken_up": {"Cu(hfac)2(g)": -1.5, "Hhfac(g)": 0.61, "CH3CHO(g)": 0.38}, "left_after_its_purge": {"hfac*": 2.3, "CH3CH2O*": 0.12, "F*": 0.093, "CF3C(O)CC(CF3)O*": 0.085, "CCO*": 0.054}}, {"dose": "CH3CH2OH", "gases_given_off_less_taken_up": {"Hhfac(g)": 2.4, "CH3CH2OH(g)": -2.4, "CH3CHO(g)": 2.1, "H2(g)": 0.91}, "left_after_its_purge": {"CH3CH2O*": 0.5, "H*": 0.17, "F*": 0.079, "CCO*": 0.055}}]}, "simulated_window_up_to_400_°C": {"rev-vdW-DF2": "50 to 100 °C", "r²SCAN+rVV10": "none", "optB88-vdW": "50 to 100 °C", "RPBE": "none", "agreement": "The functionals disagree on whether there is one.", "rev-vdW-DF2, if every adsorbate crowds every other": "50 to 100 °C", "what the precursor's own deposition leaves of each window if its carbon can also become graphite with no barrier": {"rev-vdW-DF2": "50 to 100 °C", "optB88-vdW": "50 to 100 °C"}, "self-limited growth, without the window's other conditions": {"rev-vdW-DF2": "50 to 175 °C", "r²SCAN+rVV10": "75 to 175 °C", "optB88-vdW": "50 to 225 °C", "RPBE": "none"}}}